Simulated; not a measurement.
{"series": "the reactions of one O vacancy (at O121, a vacancy of O) in a stack of orthorhombic HfO₂(100) on amorphous SiO₂, by the reagent", "what_changes": "the reagent", "about": "These values are gathered from the members' own records, and the series may have further members that aren't given here. A pair of members is compared in the methods that have both. The methods disagree on it if two put it in opposite orders, each by more than any stated margin, and it's otherwise too close to tell if one is within that margin. Signs are counted likewise. A percentage is null where the mean size is within the margin. Agreement between methods doesn't show that they're right.", "quantities": [{"quantity": "the barrier from the start, in eV", "methods_and_checks": [{"for": ["H that leaves"], "about": "Plane-wave PAW DFT, with waves that fade out about a cutoff of 510 eV and end at 561, the one k-point (¼, ¼, ¼) and 0.01 eV of Gaussian smearing. A learned potential proposed each route, and r²SCAN and HSE06 each relaxed its ends and its elastic band, unless a member's note says otherwise. The other hybrids are single points on HSE06's path, and the other functionals on r²SCAN's. Each member has its own lowest route, so the partner atoms can differ, as well as what the series changes. A route has a start and an end. Each is this route's own local minimum, with the reactants or the products side by side, and their lowest form can lie well under it. Against 10 measured activation energies of H₂'s reaction with dangling bonds and of the H's loss, with zero-point terms, HSE06 was 0.35 eV off on average (16% of their size). That missed our marks, but beat predicting no change between like cases. The others' mean misses were: HISS 0.36 eV (17%), r²SCAN 0.39 eV (18%). At the Si and Ge of a channel, its barriers counted from H₂ in the gas were on average 0.33 eV too low (21%), and its energies to free an H atom 0.48 eV too high (18%). Some of the measured barriers count from H₂ dissolved in the oxide, which could move that first error by 0.1 eV (6%) either way. Those are all in Si, SiGe, SiC or SiO₂, and no other material's, passivant's or step's energy was checked."}, {"for": ["H₂"], "about": "Plane-wave PAW DFT, with waves that fade out about a cutoff of 510 eV and end at 561, the one k-point (¼, ¼, ¼) and 0.01 eV of Gaussian smearing. A learned potential proposed each route, and r²SCAN and HSE06 each relaxed its ends and its elastic band, unless a member's note says otherwise. The other hybrids are single points on HSE06's path, and the other functionals on r²SCAN's. Each member has its own lowest route, so the partner atoms can differ, as well as what the series changes. A route has a start and an end. Each is this route's own local minimum, with the reactants or the products side by side, and their lowest form can lie well under it. A site alone was relaxed once from the clean stack's structure, with no search for lower forms. Against 10 measured activation energies of H₂'s reaction with dangling bonds and of the H's loss, with zero-point terms, HSE06 was 0.35 eV off on average (16% of their size). That missed our marks, but beat predicting no change between like cases. The others' mean misses were: HISS 0.36 eV (17%), r²SCAN 0.39 eV (18%). At the Si and Ge of a channel, its barriers counted from H₂ in the gas were on average 0.33 eV too low (21%), and its energies to free an H atom 0.48 eV too high (18%). Some of the measured barriers count from H₂ dissolved in the oxide, which could move that first error by 0.1 eV (6%) either way. Those are all in Si, SiGe, SiC or SiO₂, and no other material's, passivant's or step's energy was checked."}], "members": [{"member": "H that leaves", "note": "The step is H in the O vacancy → the vacancy + H on a nearby anion, in a cell of charge +1.", "HSE06": 3.09, "HISS": 3.31, "r²SCAN": 3.15}, {"member": "H₂", "note": "The step is the O vacancy + H₂ → 2 H on its cations. In HSE06 and r²SCAN the program warned that an end may lie above its minimum, which would make the barrier from it too low. In HSE06 the path passes a well of at least 0.45 eV, so it is more than one step, and only one of its tops was climbed. In HSE06 the path dips at least 0.45 eV under its end on that side of the top, so the barrier from that dip is higher. In r²SCAN the path passes a well of at least 0.49 eV, so it is more than one step, and only one of its tops was climbed. In r²SCAN the path dips at least 0.49 eV under its end on that side of the top, so the barrier from that dip is higher.", "HSE06": 0.48, "HISS": 0.55, "r²SCAN": 0.36, "r²SCAN+rVV10": 0.35, "RPBE": 0.54}], "agreement": {"margin": 0.05, "all methods": {"on_each_member's_sign": {"agree": 2, "disagree": 0}, "on_each_pair's_order": {"agree": 1, "disagree": 0}}, "HISS against HSE06": {"on_each_member's_sign": {"agree": 2, "disagree": 0}, "on_each_pair's_order": {"agree": 1, "disagree": 0}, "mean_difference": 0.145, "mean_absolute_difference_as_percent_of_the_mean_size": 8.1, "mean_absolute_difference_in_changes_between_members_as_percent_of_their_mean_size": 5.7}, "r²SCAN against HSE06": {"on_each_member's_sign": {"agree": 2, "disagree": 0}, "on_each_pair's_order": {"agree": 1, "disagree": 0}, "mean_difference": -0.03, "mean_absolute_difference_as_percent_of_the_mean_size": 5.0, "mean_absolute_difference_in_changes_between_members_as_percent_of_their_mean_size": 6.9}}}, {"quantity": "the reverse barrier, in eV", "methods_and_checks": [{"for": ["H that leaves"], "about": "Plane-wave PAW DFT, with waves that fade out about a cutoff of 510 eV and end at 561, the one k-point (¼, ¼, ¼) and 0.01 eV of Gaussian smearing. A learned potential proposed each route, and r²SCAN and HSE06 each relaxed its ends and its elastic band, unless a member's note says otherwise. The other hybrids are single points on HSE06's path, and the other functionals on r²SCAN's. Each member has its own lowest route, so the partner atoms can differ, as well as what the series changes. A route has a start and an end. Each is this route's own local minimum, with the reactants or the products side by side, and their lowest form can lie well under it. Against 10 measured activation energies of H₂'s reaction with dangling bonds and of the H's loss, with zero-point terms, HSE06 was 0.35 eV off on average (16% of their size). That missed our marks, but beat predicting no change between like cases. The others' mean misses were: HISS 0.36 eV (17%), r²SCAN 0.39 eV (18%). At the Si and Ge of a channel, its barriers counted from H₂ in the gas were on average 0.33 eV too low (21%), and its energies to free an H atom 0.48 eV too high (18%). Some of the measured barriers count from H₂ dissolved in the oxide, which could move that first error by 0.1 eV (6%) either way. Those are all in Si, SiGe, SiC or SiO₂, and no other material's, passivant's or step's energy was checked."}, {"for": ["H₂"], "about": "Plane-wave PAW DFT, with waves that fade out about a cutoff of 510 eV and end at 561, the one k-point (¼, ¼, ¼) and 0.01 eV of Gaussian smearing. A learned potential proposed each route, and r²SCAN and HSE06 each relaxed its ends and its elastic band, unless a member's note says otherwise. The other hybrids are single points on HSE06's path, and the other functionals on r²SCAN's. Each member has its own lowest route, so the partner atoms can differ, as well as what the series changes. A route has a start and an end. Each is this route's own local minimum, with the reactants or the products side by side, and their lowest form can lie well under it. A site alone was relaxed once from the clean stack's structure, with no search for lower forms. Against 10 measured activation energies of H₂'s reaction with dangling bonds and of the H's loss, with zero-point terms, HSE06 was 0.35 eV off on average (16% of their size). That missed our marks, but beat predicting no change between like cases. The others' mean misses were: HISS 0.36 eV (17%), r²SCAN 0.39 eV (18%). At the Si and Ge of a channel, its barriers counted from H₂ in the gas were on average 0.33 eV too low (21%), and its energies to free an H atom 0.48 eV too high (18%). Some of the measured barriers count from H₂ dissolved in the oxide, which could move that first error by 0.1 eV (6%) either way. Those are all in Si, SiGe, SiC or SiO₂, and no other material's, passivant's or step's energy was checked."}], "members": [{"member": "H that leaves", "note": "The step is H in the O vacancy → the vacancy + H on a nearby anion, in a cell of charge +1.", "HSE06": 0.31, "HISS": 0.37, "r²SCAN": 0.24}, {"member": "H₂", "note": "The step is the O vacancy + H₂ → 2 H on its cations. In HSE06 and r²SCAN the program warned that an end may lie above its minimum, which would make the barrier from it too low. In HSE06 the path passes a well of at least 0.45 eV, so it is more than one step, and only one of its tops was climbed. In HSE06 the path dips at least 0.45 eV under its end on that side of the top, so the barrier from that dip is higher. In r²SCAN the path passes a well of at least 0.49 eV, so it is more than one step, and only one of its tops was climbed. In r²SCAN the path dips at least 0.49 eV under its end on that side of the top, so the barrier from that dip is higher.", "HSE06": 1.61, "HISS": 1.82, "r²SCAN": 1.56, "r²SCAN+rVV10": 1.55, "RPBE": 1.44}], "agreement": {"margin": 0.05, "all methods": {"on_each_member's_sign": {"agree": 2, "disagree": 0}, "on_each_pair's_order": {"agree": 1, "disagree": 0}}, "HISS against HSE06": {"on_each_member's_sign": {"agree": 2, "disagree": 0}, "on_each_pair's_order": {"agree": 1, "disagree": 0}, "mean_difference": 0.135, "mean_absolute_difference_as_percent_of_the_mean_size": 14.1, "mean_absolute_difference_in_changes_between_members_as_percent_of_their_mean_size": 11.5}, "r²SCAN against HSE06": {"on_each_member's_sign": {"agree": 2, "disagree": 0}, "on_each_pair's_order": {"agree": 1, "disagree": 0}, "mean_difference": -0.06, "mean_absolute_difference_as_percent_of_the_mean_size": 6.3, "mean_absolute_difference_in_changes_between_members_as_percent_of_their_mean_size": 1.5}}}, {"quantity": "the reaction energy, in eV", "methods_and_checks": [{"for": ["H that leaves"], "about": "Plane-wave PAW DFT, with waves that fade out about a cutoff of 510 eV and end at 561, the one k-point (¼, ¼, ¼) and 0.01 eV of Gaussian smearing. A learned potential proposed each route, and r²SCAN and HSE06 each relaxed its ends and its elastic band, unless a member's note says otherwise. The other hybrids are single points on HSE06's path, and the other functionals on r²SCAN's. Each member has its own lowest route, so the partner atoms can differ, as well as what the series changes. A route has a start and an end. Each is this route's own local minimum, with the reactants or the products side by side, and their lowest form can lie well under it. Against 10 measured activation energies of H₂'s reaction with dangling bonds and of the H's loss, with zero-point terms, HSE06 was 0.35 eV off on average (16% of their size). That missed our marks, but beat predicting no change between like cases. The others' mean misses were: HISS 0.36 eV (17%), r²SCAN 0.39 eV (18%). At the Si and Ge of a channel, its barriers counted from H₂ in the gas were on average 0.33 eV too low (21%), and its energies to free an H atom 0.48 eV too high (18%). Some of the measured barriers count from H₂ dissolved in the oxide, which could move that first error by 0.1 eV (6%) either way. Those are all in Si, SiGe, SiC or SiO₂, and no other material's, passivant's or step's energy was checked."}, {"for": ["H₂"], "about": "Plane-wave PAW DFT, with waves that fade out about a cutoff of 510 eV and end at 561, the one k-point (¼, ¼, ¼) and 0.01 eV of Gaussian smearing. A learned potential proposed each route, and r²SCAN and HSE06 each relaxed its ends and its elastic band, unless a member's note says otherwise. The other hybrids are single points on HSE06's path, and the other functionals on r²SCAN's. Each member has its own lowest route, so the partner atoms can differ, as well as what the series changes. A route has a start and an end. Each is this route's own local minimum, with the reactants or the products side by side, and their lowest form can lie well under it. A site alone was relaxed once from the clean stack's structure, with no search for lower forms. Against 10 measured activation energies of H₂'s reaction with dangling bonds and of the H's loss, with zero-point terms, HSE06 was 0.35 eV off on average (16% of their size). That missed our marks, but beat predicting no change between like cases. The others' mean misses were: HISS 0.36 eV (17%), r²SCAN 0.39 eV (18%). At the Si and Ge of a channel, its barriers counted from H₂ in the gas were on average 0.33 eV too low (21%), and its energies to free an H atom 0.48 eV too high (18%). Some of the measured barriers count from H₂ dissolved in the oxide, which could move that first error by 0.1 eV (6%) either way. Those are all in Si, SiGe, SiC or SiO₂, and no other material's, passivant's or step's energy was checked."}], "members": [{"member": "H that leaves", "note": "The step is H in the O vacancy → the vacancy + H on a nearby anion, in a cell of charge +1.", "HSE06": 2.78, "HISS": 2.94, "r²SCAN": 2.91}, {"member": "H₂", "note": "The step is the O vacancy + H₂ → 2 H on its cations. In HSE06 and r²SCAN the program warned that an end may lie above its minimum, which would make the barrier from it too low. In HSE06 the path passes a well of at least 0.45 eV, so it is more than one step, and only one of its tops was climbed. In HSE06 the path dips at least 0.45 eV under its end on that side of the top, so the barrier from that dip is higher. In r²SCAN the path passes a well of at least 0.49 eV, so it is more than one step, and only one of its tops was climbed. In r²SCAN the path dips at least 0.49 eV under its end on that side of the top, so the barrier from that dip is higher.", "HSE06": -1.13, "HISS": -1.27, "r²SCAN": -1.2, "r²SCAN+rVV10": -1.2, "RPBE": -0.9}], "agreement": {"margin": 0.05, "all methods": {"on_each_member's_sign": {"agree": 2, "disagree": 0}, "on_each_pair's_order": {"agree": 1, "disagree": 0}}, "HISS against HSE06": {"on_each_member's_sign": {"agree": 2, "disagree": 0}, "on_each_pair's_order": {"agree": 1, "disagree": 0}, "mean_difference": 0.01, "mean_absolute_difference_as_percent_of_the_mean_size": 7.7, "mean_absolute_difference_in_changes_between_members_as_percent_of_their_mean_size": 7.7}, "r²SCAN against HSE06": {"on_each_member's_sign": {"agree": 2, "disagree": 0}, "on_each_pair's_order": {"agree": 1, "disagree": 0}, "mean_difference": 0.03, "mean_absolute_difference_as_percent_of_the_mean_size": 5.1, "mean_absolute_difference_in_changes_between_members_as_percent_of_their_mean_size": 5.1}}}]}